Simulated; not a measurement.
{"formula": "Pt12In3Sn", "space_group": "P4/mmm", "property": "electric field gradients and quadrupole couplings", "method": {"name": "r²SCAN", "program": "dft", "known_error": "These runs use's own PAW data, which differ from the ground state's."}, "notes": ["The gradients are for atoms at rest. Vzz is the tensor's principal value of largest size. A coupling is the size of eQVzz/h, for the isotope's tabulated quadrupole moment Q (Stone, IAEA, INDC(NDS)-0833, 2021). A site's number counts its element's sites in the structure's order.", "Spin–orbit coupling is left out, which can move the gradients at and beside Pt, In and Sn. In our tests it moved some heavy elements' by next to nothing, and Bi's in Bi₂Se₃ by over half."], "caution": "The crystal's structure or ground state is in some doubt; see the notes after the results.", "values": {"sites": {"Pt1": {"Vzz_1e21_V_per_m2": -10.2, "asymmetry": 0.0, "Vzz_axis": "along c"}, "Pt2": {"Vzz_1e21_V_per_m2": -15.4, "asymmetry": 0.0, "Vzz_axis": "along c"}, "Pt3": {"Vzz_1e21_V_per_m2": -10.2, "asymmetry": 0.0, "Vzz_axis": "along c"}, "Pt4": {"Vzz_1e21_V_per_m2": -9.55, "asymmetry": 0.08, "Vzz_axis": "at right angles to c"}, "Pt5": {"Vzz_1e21_V_per_m2": -12.9, "asymmetry": 0.03, "Vzz_axis": "at right angles to c"}, "In1": {"Vzz_1e21_V_per_m2": null}, "In2": {"Vzz_1e21_V_per_m2": 0.18, "asymmetry": 0.0, "isotope": "115In", "quadrupole_coupling_size_MHz": 3.41, "highest_NQR_line_MHz": 0.569}, "Sn": {"Vzz_1e21_V_per_m2": null}}}, "structure": {"cell": {"a": 4.013, "c": 16.091}, "sites": [["Pt", "1a", 0, 0, 0], ["Pt", "1b", 0, 0, 0.5], ["Pt", "2g", 0, 0, 0.2503], ["Pt", "4i", 0, 0.5, 0.1247], ["Pt", "4i", 0, 0.5, 0.375], ["In", "1c", 0.5, 0.5, 0], ["In", "2h", 0.5, 0.5, 0.2487], ["Sn", "1d", 0.5, 0.5, 0.5]], "relaxed_in": "r²SCAN", "starting_structure": "a calculated one from the Alexandria database"}, "ground_state": {"method": "r²SCAN", "program": "dft", "energy_above_hull_meV_per_atom": 2, "magnetic_order": "none"}, "notes_on_the_results": {"notes": ["In 10²¹ V/m², Vzz comes out as −0.33 (asymmetry 0.00) at In1 and +0.27 (asymmetry 0.00) at Sn. That isn't given as a value, since it changes much with the k-points.", "By Löwdin's projections in the DFT code, Pt1's d orbitals hold 9.01 electrons, and dxy + dx²−y² − (dxz + dyz)/2 − dz² is +0.07, with z along the axis of Vzz; Pt2's d orbitals hold 9.05 electrons, and dxy + dx²−y² − (dxz + dyz)/2 − dz² is +0.03, with z along the axis of Vzz; Pt5's d orbitals hold 9.03 electrons, and dxy + dx²−y² − (dxz + dyz)/2 − dz² is +0.05, with z along the axis of Vzz. These counts move charge from anions to cations, so they compare only between sites with like neighbours, and to about 0.03 electron. A positive imbalance makes Vzz more positive, but uneven p orbitals, which aren't counted, often outweigh it.", "The gradient at Pt1, Pt2, Pt3, Pt4 and Pt5 is what is left of large parts that cancel.", "At In2, a coarser mesh of k-points may change the gradient by up to a quarter, or by 0.04 × 10²¹ V/m² where it is small.", "We haven't compared a gradient at Pt1, Pt2, Pt3, Pt4 and Pt5 with measurement, so the known error doesn't cover it.", "The remaining notes are on the crystal's structure and ground state.", "Spin–orbit coupling takes the ground state's density of states at the Fermi level from 0.69 to 0.53 per eV per atom. So large a change may come from a sharp peak, and is then unreliable."]}, "run_times": {"this_property": ["r²SCAN single point with electric field gradients (16 atoms, 726 k-points): 1.9 min on 4 vCPUs (Intel Xeon).", "r²SCAN single point with electric field gradients on a coarser k-mesh as a check (16 atoms, 324 k-points): 46 s on 4 vCPUs (Intel Xeon).", "r²SCAN single point (16 atoms, 864 k-points): 23 s on 16 vCPUs (AMD EPYC).", "Together these used 17 vCPU-minutes."]}}